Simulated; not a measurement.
{"series": "Selective deposition: a layer of BuCCH [1-hexyne] on each surface", "what_changes": "the surface", "about": "These values are gathered from the members' own records, and the series may have further members that aren't given here. A pair of members is compared in the methods that have both. The methods disagree on it if two put it in opposite orders, each by more than any stated margin, and it's otherwise too close to tell if one is within that margin. Signs are counted likewise. A percentage is null where the mean size is within the margin. Agreement between methods doesn't show that they're right.", "quantities": [{"quantity": "the energy of adding the first molecule, in eV", "methods_and_checks": [{"for": ["amorphous Al₂O₃ with 7.2 OH per nm²", "amorphous HfO₂ with 6.7 OH per nm²", "amorphous SiO₂ with 4.1 OH per nm²"], "about": "Plane-wave PAW DFT on slabs in the DFT code, with no zero-point terms. Learned potentials proposed the packings, r²SCAN+rVV10 relaxed them, and any other method is a single point on those. Each energy is that of its own equation, and the full layer is by our own criterion. A lower packing may exist. This method's transition states missed our check against measurements: r²SCAN+rVV10 put 18 of 19, mostly of small molecules on silicon and metals, lower against the gas than experiments do, and was off by 0.38 eV on average (76% of their mean size, or 3.7 decades in a rate at 250 °C), and rev-vdW-DF2 by 0.30 eV (59%). A second check judged r²SCAN+rVV10's mean errors by pass marks that we fixed beforehand. Its measurements are mostly of small molecules, and its desorptions mostly of weakly bound ones, near 200 K. The 55 free-energy barriers to desorption from metals were 22% off, mostly too high, which passes, but is no better than guessing one value for all (rev-vdW-DF2 was 30% off, mostly too low, and misses). Without Au and Ag r²SCAN+rVV10's error is 32%, which would miss. The 31 on bare oxides and graphite were 18% off, which passes (rev-vdW-DF2 was 29% off, and misses). The 20 prefactors of desorption were 1.5 decades off, mostly too high, which only just passes, but is no better than guessing one value for all. The 16 free-energy barriers to a first reaction on metals were 26% off, mostly too low, which misses (rev-vdW-DF2 was 26% off, mostly too low, and misses). The 14 free-energy barriers to a layer's decomposition on metals were 51% off, mostly too high, which misses, and is no better than guessing one value for all (rev-vdW-DF2 was 50% off, and misses). The worst was four times too high, in a perfect layer that left its fragments no free site, and 3 more layers gave no value. The 10 chances that a precursor reacts at a collision were 4.2 decades off, too high in 8, which misses, and is no better than guessing one value for all (rev-vdW-DF2 was 4.0 decades off, too high in 8, and misses). About half of those references are our estimates from the dose that saturates a face, whereas the calculation is for its best site. The 12 chances that H₂ or CH₄ reacts at a collision with a metal were 1.6 decades off, too high in 12, which passes (rev-vdW-DF2 was 1.0 decades off, too high in 10, and passes). The 43 full layers' densities were 27% off, which misses. On metals the outcome was right for 42 of 43 molecules that react on heating, and 18 of 27 that leave whole, which misses. Another 5 of its slowest cases hadn't ended. No rate was checked for a precursor of Mo, Ru or Hf, on a native oxide, or for any precursor on a layer. These are calculated steps on ideal slabs, and no forecast of whether or where a film grows, even where the methods agree. A rule that we built on such steps called 22 of 50 published cases of selective deposition rightly (44%), where always saying “no selectivity” gets 25."}, {"for": ["bare Cu(111)", "bare Mo(110)", "bare Ru(0001)", "bare TiN(100)", "bare W(110)"], "about": "Plane-wave PAW DFT on slabs in the DFT code, with no zero-point terms. Learned potentials proposed the packings, r²SCAN+rVV10 relaxed them, and any other method is a single point on those. Each energy is that of its own equation, and the full layer is by our own criterion. A lower packing may exist. This method's transition states missed our check against measurements: r²SCAN+rVV10 put 18 of 19, mostly of small molecules on silicon and metals, lower against the gas than experiments do, and was off by 0.38 eV on average (76% of their mean size, or 3.7 decades in a rate at 250 °C), and rev-vdW-DF2 by 0.30 eV (59%). A second check judged r²SCAN+rVV10's mean errors by pass marks that we fixed beforehand. Its measurements are mostly of small molecules, and its desorptions mostly of weakly bound ones, near 200 K. The 55 free-energy barriers to desorption from metals were 22% off, mostly too high, which passes, but is no better than guessing one value for all (rev-vdW-DF2 was 30% off, mostly too low, and misses). Without Au and Ag r²SCAN+rVV10's error is 32%, which would miss. The 31 on bare oxides and graphite were 18% off, which passes (rev-vdW-DF2 was 29% off, and misses). The 20 prefactors of desorption were 1.5 decades off, mostly too high, which only just passes, but is no better than guessing one value for all. The 16 free-energy barriers to a first reaction on metals were 26% off, mostly too low, which misses (rev-vdW-DF2 was 26% off, mostly too low, and misses). The 14 free-energy barriers to a layer's decomposition on metals were 51% off, mostly too high, which misses, and is no better than guessing one value for all (rev-vdW-DF2 was 50% off, and misses). The worst was four times too high, in a perfect layer that left its fragments no free site, and 3 more layers gave no value. The 10 chances that a precursor reacts at a collision were 4.2 decades off, too high in 8, which misses, and is no better than guessing one value for all (rev-vdW-DF2 was 4.0 decades off, too high in 8, and misses). About half of those references are our estimates from the dose that saturates a face, whereas the calculation is for its best site. The 12 chances that H₂ or CH₄ reacts at a collision with a metal were 1.6 decades off, too high in 12, which passes (rev-vdW-DF2 was 1.0 decades off, too high in 10, and passes). The 43 full layers' densities were 27% off, which misses. On metals the outcome was right for 42 of 43 molecules that react on heating, and 18 of 27 that leave whole, which misses. Another 5 of its slowest cases hadn't ended. No rate was checked for a precursor of Mo, Ru or Hf, on a native oxide, or for any precursor on a layer. The agreement is also counted without RPBE, for lack of a dispersion term. These are calculated steps on ideal slabs, and no forecast of whether or where a film grows, even where the methods agree. A rule that we built on such steps called 22 of 50 published cases of selective deposition rightly (44%), where always saying “no selectivity” gets 25."}], "members": [{"member": "amorphous Al₂O₃ with 7.2 OH per nm²", "note": "BuCCH + H* → C₆H₁₁*, up to 3.6 per nm². Its own record lists a doubt.", "r²SCAN+rVV10": -2.13, "rev-vdW-DF2": -1.99, "optB88-vdW": -2.14, "HSE06-D3(BJ)": -2.22, "ωB97M-V": -2.01}, {"member": "amorphous HfO₂ with 6.7 OH per nm²", "note": "BuCCH + OH* → C₆H₉* + H₂O, up to 5.0 per nm². Its own record lists a doubt.", "r²SCAN+rVV10": 0.37, "rev-vdW-DF2": 0.45, "optB88-vdW": 0.31, "HSE06-D3(BJ)": 0.15, "ωB97M-V": 0.27}, {"member": "amorphous SiO₂ with 4.1 OH per nm²", "note": "BuCCH + H* → C₆H₁₁*, up to 3.4 per nm². Its own record lists a doubt.", "r²SCAN+rVV10": -1.94, "rev-vdW-DF2": -1.84, "optB88-vdW": -2.04, "HSE06-D3(BJ)": -2.02, "ωB97M-V": -1.85}, {"member": "bare Cu(111)", "note": "BuCCH → C₆H₉* + ½ H₂ (scission of its C–H bond), up to 6.1 per nm².", "r²SCAN+rVV10": -1.28, "rev-vdW-DF2": -0.9, "optB88-vdW": -0.93, "RPBE": 0.27}, {"member": "bare Mo(110)", "note": "BuCCH → C₆H₉* + ½ H₂ (scission of its C–H bond), up to 5.9 per nm².", "r²SCAN+rVV10": -3.98, "rev-vdW-DF2": -3.68, "optB88-vdW": -3.56, "RPBE": -2.33}, {"member": "bare Ru(0001)", "note": "BuCCH → C₆H₉* + ½ H₂ (scission of its C–H bond), up to 6.3 per nm².", "r²SCAN+rVV10": -3.19, "rev-vdW-DF2": -2.88, "optB88-vdW": -2.74, "RPBE": -1.51}, {"member": "bare TiN(100)", "note": "BuCCH → C₆H₉* + ½ H₂ (scission of its C–H bond on the face's metal atoms), up to 5.6 per nm². Its own record lists a doubt.", "r²SCAN+rVV10": -0.82, "rev-vdW-DF2": -0.55, "optB88-vdW": -0.74, "RPBE": 0.3}, {"member": "bare W(110)", "note": "BuCCH → C₆H₉* + ½ H₂ (scission of its C–H bond), up to 5.4 per nm². Its own record lists a doubt.", "r²SCAN+rVV10": -4.21, "rev-vdW-DF2": -3.8, "optB88-vdW": -3.69, "RPBE": -2.53}], "agreement": {"margin": 0.03, "all methods but RPBE": {"on_each_member's_sign": {"agree": 8, "disagree": 0}, "on_each_pair's_order": {"agree": 28, "disagree": 0}}, "all methods": {"on_each_member's_sign": {"agree": 6, "disagree": 2}, "on_each_pair's_order": {"agree": 27, "disagree": 0, "too_close_to_tell": 1}}, "rev-vdW-DF2 against r²SCAN+rVV10": {"on_each_member's_sign": {"agree": 8, "disagree": 0}, "on_each_pair's_order": {"agree": 28, "disagree": 0}, "mean_difference": 0.249, "mean_absolute_difference_as_percent_of_the_mean_size": 11.1, "mean_absolute_difference_in_changes_between_members_as_percent_of_their_mean_size": 7.9}, "optB88-vdW against r²SCAN+rVV10": {"on_each_member's_sign": {"agree": 8, "disagree": 0}, "on_each_pair's_order": {"agree": 28, "disagree": 0}, "mean_difference": 0.206, "mean_absolute_difference_as_percent_of_the_mean_size": 11.1, "mean_absolute_difference_in_changes_between_members_as_percent_of_their_mean_size": 15.7}, "HSE06-D3(BJ) against r²SCAN+rVV10": {"on_each_member's_sign": {"agree": 3, "disagree": 0}, "on_each_pair's_order": {"agree": 3, "disagree": 0}, "mean_difference": -0.13, "mean_absolute_difference_as_percent_of_the_mean_size": 8.8, "mean_absolute_difference_in_changes_between_members_as_percent_of_their_mean_size": 5.6}, "ωB97M-V against r²SCAN+rVV10": {"on_each_member's_sign": {"agree": 3, "disagree": 0}, "on_each_pair's_order": {"agree": 3, "disagree": 0}, "mean_difference": 0.0367, "mean_absolute_difference_as_percent_of_the_mean_size": 7.0, "mean_absolute_difference_in_changes_between_members_as_percent_of_their_mean_size": 8.8}, "RPBE against r²SCAN+rVV10": {"on_each_member's_sign": {"agree": 3, "disagree": 2}, "on_each_pair's_order": {"agree": 9, "disagree": 0, "too_close_to_tell": 1}, "mean_difference": 1.54, "mean_absolute_difference_as_percent_of_the_mean_size": 57.0, "mean_absolute_difference_in_changes_between_members_as_percent_of_their_mean_size": 13.2}}}, {"quantity": "the mean energy of adding a molecule, up to the full layer, in eV", "methods_and_checks": [{"for": ["amorphous Al₂O₃ with 7.2 OH per nm²", "amorphous HfO₂ with 6.7 OH per nm²", "amorphous SiO₂ with 4.1 OH per nm²"], "about": "Plane-wave PAW DFT on slabs in the DFT code, with no zero-point terms. Learned potentials proposed the packings, r²SCAN+rVV10 relaxed them, and any other method is a single point on those. Each energy is that of its own equation, and the full layer is by our own criterion. A lower packing may exist. This method's transition states missed our check against measurements: r²SCAN+rVV10 put 18 of 19, mostly of small molecules on silicon and metals, lower against the gas than experiments do, and was off by 0.38 eV on average (76% of their mean size, or 3.7 decades in a rate at 250 °C), and rev-vdW-DF2 by 0.30 eV (59%). A second check judged r²SCAN+rVV10's mean errors by pass marks that we fixed beforehand. Its measurements are mostly of small molecules, and its desorptions mostly of weakly bound ones, near 200 K. The 55 free-energy barriers to desorption from metals were 22% off, mostly too high, which passes, but is no better than guessing one value for all (rev-vdW-DF2 was 30% off, mostly too low, and misses). Without Au and Ag r²SCAN+rVV10's error is 32%, which would miss. The 31 on bare oxides and graphite were 18% off, which passes (rev-vdW-DF2 was 29% off, and misses). The 20 prefactors of desorption were 1.5 decades off, mostly too high, which only just passes, but is no better than guessing one value for all. The 16 free-energy barriers to a first reaction on metals were 26% off, mostly too low, which misses (rev-vdW-DF2 was 26% off, mostly too low, and misses). The 14 free-energy barriers to a layer's decomposition on metals were 51% off, mostly too high, which misses, and is no better than guessing one value for all (rev-vdW-DF2 was 50% off, and misses). The worst was four times too high, in a perfect layer that left its fragments no free site, and 3 more layers gave no value. The 10 chances that a precursor reacts at a collision were 4.2 decades off, too high in 8, which misses, and is no better than guessing one value for all (rev-vdW-DF2 was 4.0 decades off, too high in 8, and misses). About half of those references are our estimates from the dose that saturates a face, whereas the calculation is for its best site. The 12 chances that H₂ or CH₄ reacts at a collision with a metal were 1.6 decades off, too high in 12, which passes (rev-vdW-DF2 was 1.0 decades off, too high in 10, and passes). The 43 full layers' densities were 27% off, which misses. On metals the outcome was right for 42 of 43 molecules that react on heating, and 18 of 27 that leave whole, which misses. Another 5 of its slowest cases hadn't ended. No rate was checked for a precursor of Mo, Ru or Hf, on a native oxide, or for any precursor on a layer. These are calculated steps on ideal slabs, and no forecast of whether or where a film grows, even where the methods agree. A rule that we built on such steps called 22 of 50 published cases of selective deposition rightly (44%), where always saying “no selectivity” gets 25."}, {"for": ["bare Cu(111)", "bare Mo(110)", "bare Ru(0001)", "bare TiN(100)", "bare W(110)"], "about": "Plane-wave PAW DFT on slabs in the DFT code, with no zero-point terms. Learned potentials proposed the packings, r²SCAN+rVV10 relaxed them, and any other method is a single point on those. Each energy is that of its own equation, and the full layer is by our own criterion. A lower packing may exist. This method's transition states missed our check against measurements: r²SCAN+rVV10 put 18 of 19, mostly of small molecules on silicon and metals, lower against the gas than experiments do, and was off by 0.38 eV on average (76% of their mean size, or 3.7 decades in a rate at 250 °C), and rev-vdW-DF2 by 0.30 eV (59%). A second check judged r²SCAN+rVV10's mean errors by pass marks that we fixed beforehand. Its measurements are mostly of small molecules, and its desorptions mostly of weakly bound ones, near 200 K. The 55 free-energy barriers to desorption from metals were 22% off, mostly too high, which passes, but is no better than guessing one value for all (rev-vdW-DF2 was 30% off, mostly too low, and misses). Without Au and Ag r²SCAN+rVV10's error is 32%, which would miss. The 31 on bare oxides and graphite were 18% off, which passes (rev-vdW-DF2 was 29% off, and misses). The 20 prefactors of desorption were 1.5 decades off, mostly too high, which only just passes, but is no better than guessing one value for all. The 16 free-energy barriers to a first reaction on metals were 26% off, mostly too low, which misses (rev-vdW-DF2 was 26% off, mostly too low, and misses). The 14 free-energy barriers to a layer's decomposition on metals were 51% off, mostly too high, which misses, and is no better than guessing one value for all (rev-vdW-DF2 was 50% off, and misses). The worst was four times too high, in a perfect layer that left its fragments no free site, and 3 more layers gave no value. The 10 chances that a precursor reacts at a collision were 4.2 decades off, too high in 8, which misses, and is no better than guessing one value for all (rev-vdW-DF2 was 4.0 decades off, too high in 8, and misses). About half of those references are our estimates from the dose that saturates a face, whereas the calculation is for its best site. The 12 chances that H₂ or CH₄ reacts at a collision with a metal were 1.6 decades off, too high in 12, which passes (rev-vdW-DF2 was 1.0 decades off, too high in 10, and passes). The 43 full layers' densities were 27% off, which misses. On metals the outcome was right for 42 of 43 molecules that react on heating, and 18 of 27 that leave whole, which misses. Another 5 of its slowest cases hadn't ended. No rate was checked for a precursor of Mo, Ru or Hf, on a native oxide, or for any precursor on a layer. The agreement is also counted without RPBE, for lack of a dispersion term. These are calculated steps on ideal slabs, and no forecast of whether or where a film grows, even where the methods agree. A rule that we built on such steps called 22 of 50 published cases of selective deposition rightly (44%), where always saying “no selectivity” gets 25."}], "members": [{"member": "amorphous Al₂O₃ with 7.2 OH per nm²", "note": "BuCCH + H* → C₆H₁₁*, up to 3.6 per nm². Its own record lists a doubt.", "r²SCAN+rVV10": -1.94, "rev-vdW-DF2": -1.84, "optB88-vdW": -2.01, "HSE06-D3(BJ)": -2.03, "ωB97M-V": -1.86}, {"member": "amorphous HfO₂ with 6.7 OH per nm²", "note": "BuCCH + OH* → C₆H₉* + H₂O, up to 5.0 per nm². Its own record lists a doubt.", "r²SCAN+rVV10": 0.74, "rev-vdW-DF2": 0.73, "optB88-vdW": 0.6, "HSE06-D3(BJ)": 0.55, "ωB97M-V": 0.65}, {"member": "amorphous SiO₂ with 4.1 OH per nm²", "note": "BuCCH + H* → C₆H₁₁*, up to 3.4 per nm². Its own record lists a doubt.", "r²SCAN+rVV10": -1.71, "rev-vdW-DF2": -1.6, "optB88-vdW": -1.79, "HSE06-D3(BJ)": -1.76, "ωB97M-V": -1.66}, {"member": "bare Cu(111)", "note": "BuCCH → C₆H₉* + ½ H₂ (scission of its C–H bond), up to 6.1 per nm².", "r²SCAN+rVV10": -1.18, "rev-vdW-DF2": -0.89, "optB88-vdW": -1.02, "RPBE": 0.36}, {"member": "bare Mo(110)", "note": "BuCCH → C₆H₉* + ½ H₂ (scission of its C–H bond), up to 5.9 per nm².", "r²SCAN+rVV10": -3.32, "rev-vdW-DF2": -3.07, "optB88-vdW": -3.05, "RPBE": -1.54}, {"member": "bare Ru(0001)", "note": "BuCCH → C₆H₉* + ½ H₂ (scission of its C–H bond), up to 6.3 per nm².", "r²SCAN+rVV10": -2.61, "rev-vdW-DF2": -2.35, "optB88-vdW": -2.31, "RPBE": -0.71}, {"member": "bare TiN(100)", "note": "BuCCH → C₆H₉* + ½ H₂ (scission of its C–H bond on the face's metal atoms), up to 5.6 per nm². Its own record lists a doubt.", "r²SCAN+rVV10": -0.71, "rev-vdW-DF2": -0.51, "optB88-vdW": -0.78, "RPBE": 0.49}, {"member": "bare W(110)", "note": "BuCCH → C₆H₉* + ½ H₂ (scission of its C–H bond), up to 5.4 per nm². Its own record lists a doubt.", "r²SCAN+rVV10": -3.91, "rev-vdW-DF2": -3.57, "optB88-vdW": -3.51, "RPBE": -2.08}], "agreement": {"margin": 0.03, "all methods but RPBE": {"on_each_member's_sign": {"agree": 8, "disagree": 0}, "on_each_pair's_order": {"agree": 28, "disagree": 0}}, "all methods": {"on_each_member's_sign": {"agree": 6, "disagree": 2}, "on_each_pair's_order": {"agree": 28, "disagree": 0}}, "rev-vdW-DF2 against r²SCAN+rVV10": {"on_each_member's_sign": {"agree": 8, "disagree": 0}, "on_each_pair's_order": {"agree": 28, "disagree": 0}, "mean_difference": 0.192, "mean_absolute_difference_as_percent_of_the_mean_size": 9.7, "mean_absolute_difference_in_changes_between_members_as_percent_of_their_mean_size": 7.8}, "optB88-vdW against r²SCAN+rVV10": {"on_each_member's_sign": {"agree": 8, "disagree": 0}, "on_each_pair's_order": {"agree": 28, "disagree": 0}, "mean_difference": 0.0963, "mean_absolute_difference_as_percent_of_the_mean_size": 9.2, "mean_absolute_difference_in_changes_between_members_as_percent_of_their_mean_size": 13.8}, "HSE06-D3(BJ) against r²SCAN+rVV10": {"on_each_member's_sign": {"agree": 3, "disagree": 0}, "on_each_pair's_order": {"agree": 3, "disagree": 0}, "mean_difference": -0.11, "mean_absolute_difference_as_percent_of_the_mean_size": 7.5, "mean_absolute_difference_in_changes_between_members_as_percent_of_their_mean_size": 5.2}, "ωB97M-V against r²SCAN+rVV10": {"on_each_member's_sign": {"agree": 3, "disagree": 0}, "on_each_pair's_order": {"agree": 3, "disagree": 0}, "mean_difference": 0.0133, "mean_absolute_difference_as_percent_of_the_mean_size": 5.0, "mean_absolute_difference_in_changes_between_members_as_percent_of_their_mean_size": 6.3}, "RPBE against r²SCAN+rVV10": {"on_each_member's_sign": {"agree": 3, "disagree": 2}, "on_each_pair's_order": {"agree": 10, "disagree": 0}, "mean_difference": 1.65, "mean_absolute_difference_as_percent_of_the_mean_size": 70.3, "mean_absolute_difference_in_changes_between_members_as_percent_of_their_mean_size": 19.8}}}]}